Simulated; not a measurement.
{"title": "Diffusion of Ru through C49 TiSi₂, by Ti vacancies", "series": ["Guests in C49 TiSi₂, on the Ti site", "Ru in silicides, on a metal's site"], "method": "Plane-wave PAW DFT in our DFT code, in a neutral periodic cell of the ideal crystal, of fixed size, at 0 K, with no zero-point energy or spin–orbit coupling. The learned potential PET-OMat-S 1.0 proposed starting structures, and gives none of the values. r²SCAN relaxed them with quicker settings: a 2×2×2 k-mesh, a smearing of 0.2 eV, coarser grids, larger cores for a host's late metals, and plane waves that fade out around 390 eV. r²SCAN's energies are single points at those structures, on a 5×5×5 mesh (interpolated from a coarser one) with that cutoff at 450 eV and a search for lower electronic and magnetic states, and are extrapolated from a smearing of 0.1 eV to none. PBEsol, RPBE and optB86b-vdW gave single points on the coarse mesh, with spin only where r²SCAN has moments and with those structures stretched to each one's own lattice, and take r²SCAN's correction for the mesh.", "search": "The potential found 21 forms and tried 115 paths between them. r²SCAN then made 18 relaxations, screened the saddles that could matter by single points, and made 12 climbing-image elastic bands, from bent starts. No saddle's vibrations were calculated. The search allows one vacancy, within 6.0 Å of the guest, and at most one host atom on a wrong site, so it leaves out clusters of vacancies. This is diffusion through the perfect lattice, while in a real film grain boundaries are often much faster.", "definitions": "The migration barrier is the highest saddle of the lowest path found on which the guest can travel without end, over the defect's lowest form. The pair has to travel as a whole, so the vacancy must also get round the guest, or leave it and come back. A binding energy is positive where the two attract. The activation energies are the highest saddle over the lone guest on its site, with and without the cost of making the vacancy, and hold at low temperature while few guests are paired. But where a vacancy costs less than the binding energy, most guests on these sites are paired in equilibrium, so the one with equilibrium vacancies counts from the pair, and equals the migration barrier. Clusters aren't allowed for. A guest that prefers another sort of site has to pay that difference too. A removed host atom goes to a reservoir at either of two limits. Each is where the host meets that pure element (hexagonal close-packed Ti; diamond-cubic Si) or, if that comes first, where the other element's vacancies cost nothing. Each method has its own limits, which are named as in r²SCAN. These are outer bounds, which ignore antisites, the host's other compounds and any that the guest would form. A relaxation volume is by how much the defect would swell the crystal at a fixed shape (which the bulk modulus also assumes), and directions are on the conventional cell's three axes.", "known_errors": "Against measurements, the main method's activation energies with equilibrium vacancies, taken at a pure element's chemical potential or midway between the two and not at these records' narrower limits, were 51% off on average (2.25 eV, and at worst 101% too high, for Mo in MoSi₂) for 10 cases in TiC, ZrC, NbC, NiAl, MoSi₂, TiSi₂, CoSi₂ and TiN, and 9 were too high. That misses our mark for the values. The other functionals erred alike. The cell's size and the search's limits explain a part. The rest, which wasn't tested, is probably that real samples are off stoichiometry, and diffuse by clusters of defects or along boundaries. So diffusion in a real film may be many decades faster. The barrier wasn't checked apart from the other terms. In tests, a final mesh 1.6 times as dense moved 9 barriers by 0.01 eV on average (0.4% of their size, and 0.03 eV at most), and 21 vacancies' formation energies by 0.03 eV on average (1.4% of their size, and 0.13 eV at most). Cells of twice the size moved 14 barriers by 0.09 eV on average (3.0% of their size, and 0.39 eV at most), and 12 vacancies' formation energies by 0.07 eV on average (2.3% of their size, and 0.29 eV at most). VASP in our DFT code's place moved 7 barriers by 0.01 eV on average (0.3% of their size, and 0.02 eV at most), and 4 vacancies' formation energies by 0.01 eV on average (0.3% of their size, and 0.02 eV at most). The search can miss a lower path or form. Of 53 routes that a test searched again, twice as hard and with other potentials, 4 ended with a saddle or a resting form over 0.1 eV lower, and 2 with one that much higher, by up to 23% of the barrier. Binding energies are less sure in proportion. The denser mesh moved 7 of them by 0.03 eV on average (9% of their size, and 0.06 eV at most), and the larger cells moved 10 by 0.04 eV (10%, and 0.14 eV at most).", "doubts": ["Some of these results are doubtful; see the notes after them."], "host": {"name": "C49 TiSi₂", "structure": "ZrSi₂ type (C49)", "space_group": "Cmcm (63)", "r²SCAN lattice constants, Å": [3.527, 13.514, 3.565], "r²SCAN bulk modulus, GPa": 139, "supercell": "120 sites, at least 13.2 Å from their images", "formation energy, eV per atom": {"r²SCAN": -0.55, "PBEsol": -0.67, "RPBE": -0.52, "optB86b-vdW": -0.57}, "r²SCAN mean Bader charges, e": {"Ti": 1.25, "Si": -0.62}, "r²SCAN chemical potentials, in eV from the pure elements'": {"Ti-rich (where Si vacancies cost nothing)": {"Ti": -0.25, "Si": -0.71}, "Si-rich": {"Ti": -1.66, "Si": 0.0}}}, "values": {"migration barrier, eV": {"r²SCAN": 4.35, "PBEsol": 4.49, "RPBE": 4.01, "optB86b-vdW": 4.18}, "vacancy's formation energy, eV": {"against pure Ti": {"r²SCAN": 2.93, "PBEsol": 2.94, "RPBE": 2.59, "optB86b-vdW": 2.79}, "Ti-rich (where Si vacancies cost nothing)": {"r²SCAN": 2.68, "PBEsol": 2.94, "RPBE": 2.4, "optB86b-vdW": 2.79}, "Si-rich": {"r²SCAN": 1.27, "PBEsol": 0.93, "RPBE": 1.03, "optB86b-vdW": 1.09}}, "activation energy with equilibrium vacancies, eV": {"Ti-rich (where Si vacancies cost nothing)": {"r²SCAN": 6.92, "PBEsol": 7.3, "RPBE": 6.31, "optB86b-vdW": 6.85}, "Si-rich": {"r²SCAN": 5.51, "PBEsol": 5.29, "RPBE": 4.93, "optB86b-vdW": 5.16}}, "binding energy of the lowest pair, eV": {"r²SCAN": 0.11, "PBEsol": 0.13, "RPBE": 0.1, "optB86b-vdW": 0.11}, "activation energy at a fixed concentration of vacancies, eV": {"r²SCAN": 4.24, "PBEsol": 4.36, "RPBE": 3.91, "optB86b-vdW": 4.07}, "r²SCAN binding energy of a pair 4.69 Å apart, partly with the quicker settings, eV": 0.0, "the path's highest hop that moves the guest": {"in which": "the guest moves 2.53 Å", "its top over the lowest pair, eV": {"r²SCAN": 3.62, "PBEsol": 3.79, "RPBE": 3.32, "optB86b-vdW": 3.53}}, "directions": "That barrier is for travel along [1 0 0] or any equivalent. No way in all three dimensions was established. A vacancy that goes further than 6.0 Å from the guest wasn't tried, and might open more directions at that barrier.", "migration barrier within the (0 1 0) plane or any equivalent (an upper bound), eV": {"r²SCAN": 4.87, "PBEsol": 4.97, "RPBE": 4.45, "optB86b-vdW": 4.68}, "agreement": "r²SCAN, PBEsol, RPBE and optB86b-vdW put the migration barrier from 4.01 to 4.49 eV, a spread of 11% of r²SCAN's value."}, "rates": {"about": "Each is log₁₀ of a rate in s⁻¹, as ν exp(−E/kT) with that functional's energy. ν is 5.9 THz, the frequency in a sine-shaped well of the limiting hop's r²SCAN height, length and mass. That leaves out the entropy and the number of equivalent hops, which can add two or more decades, and an error of 0.1 eV is 0.75 decades at 400 °C.", "one pair's passages over the highest saddle": {"100 °C": {"r²SCAN": -46.0, "PBEsol": -47.9, "RPBE": -41.3, "optB86b-vdW": -43.6}, "400 °C": {"r²SCAN": -19.8, "PBEsol": -20.9, "RPBE": -17.2, "optB86b-vdW": -18.5}, "800 °C": {"r²SCAN": -7.7, "PBEsol": -8.3, "RPBE": -6.0, "optB86b-vdW": -6.8}}}, "the lowest form, in r²SCAN": {"form": "The guest is on a site of Ti, 0.34 Å from its centre. Empty site: Ti (5.1 Å from the guest).", "guest's nearest atoms' distances, Å": {"Si": [2.44, 2.47, 2.47, 2.49, 2.56, 2.57, 2.63, 2.69, 3.02]}, "guest's Bader charge, e": -0.76, "guest's Bader volume, Å³": 17.1, "guest's moment, μB": 0.0, "relaxation volume, Å³": -5.7, "atoms around the guest (x y z from it, Å)": "Si 1.74 -1.72 0.01; Si -0.07 -1.68 -1.81; Si -0.06 -1.68 1.81; Si -1.85 -1.66 0.00; Si 1.63 0.91 -1.75; Si 1.64 0.91 1.76; Si -1.77 0.99 1.68; Si -1.81 1.00 -1.72; Si 1.67 2.52 0.00; Si -1.98 2.69 -0.08; Ti 3.46 0.34 0.00"}, "the highest saddle, in r²SCAN": {"on a hop in which": "an atom of Ti moves 3.51 Å", "guest's nearest atoms' distances, Å": {"Si": [2.26, 2.28, 2.31, 2.45, 2.66, 2.74, 2.78], "Ti": [2.9]}, "guest's Bader charge, e": -1.31, "guest's Bader volume, Å³": 18.0, "guest's moment, μB": 0.0, "relaxation volume, Å³": 11.9, "atoms around the guest (x y z from it, Å)": "Si 1.82 0.48 -1.26; Si -0.22 -1.13 1.97; Si -1.92 0.42 -1.22; Si -0.12 -2.11 -1.23; Si 1.65 1.99 0.62; Si -1.81 1.96 0.62; Si 1.59 -2.19 0.65; Ti -0.08 2.65 -1.18; Si 1.64 0.45 2.43; Ti -0.09 -0.14 -3.01; Si -1.87 0.49 2.48; Si -1.83 -2.53 0.83; Ti 3.43 -0.17 0.66"}, "path": {"about": "Energies here are r²SCAN's with the quicker settings, over form A, which is the lowest with the final ones. These hops can be repeated without end, and each round advances the guest by 1.76 Å along [1 0 0] on average.", "forms": {"A": {"energy, eV": 0.0, "form": "The guest is on a site of Ti, 0.34 Å from its centre. Empty site: Ti (5.1 Å from the guest)."}, "B": {"energy, eV": 0.11, "form": "The guest is on a site of Ti, 0.4 Å from its centre. Empty site: Ti (4.3 Å from the guest)."}, "C": {"energy, eV": 1.65, "form": "The guest lies off the sites, 1.89 Å from the nearest. Empty sites: Ti (2.7 Å from the guest), Ti (2.8 Å from the guest)."}, "D": {"energy, eV": 1.86, "form": "The guest lies off the sites, 0.74 Å from the nearest. Empty or shared sites: Si (0.7 Å from the guest), Ti (2.0 Å from the guest), Ti (3.3 Å from the guest). An atom of Si lies off the sites, 2.34 Å from the guest."}}, "hops": [{"from": "B", "to": "B", "in which": "an atom of Ti moves 3.51 Å", "top, eV": 4.31}, {"from": "B", "to": "C", "in which": "the guest moves 2.53 Å", "top, eV": 3.61}, {"from": "C", "to": "D", "in which": "the guest moves 2.13 Å and an atom of Si moves 1.74 Å", "top, eV": 3.4}, {"from": "D", "to": "B", "in which": "the guest moves 1.77 Å and an atom of Si moves 1.51 Å", "top, eV": 2.18}]}, "notes_on_the_results": {"doubts": ["A host atom's hop limits the path, and atoms can take wrong sites well under its top. Cycles with two host atoms on wrong sites weren't tried, so the barrier is an upper bound."]}, "run_times": ["r²SCAN relaxation of the perfect supercell, in our DFT code (120 atoms): 64 s on 16 vCPUs (AMD EPYC).", "r²SCAN single points at the full cutoff, on the fine mesh with a search for lower electronic states, and on the coarse mesh, in our DFT code, 8 runs (119 to 120 atoms): 29 to 40 s each on one H100.", "single points in PBEsol, RPBE, optB86b-vdW, in our DFT code, 4 runs (119 to 120 atoms): 9 to 40 s each on one H100.", "relaxations of a reference crystal or molecule in each functional, in our DFT code, 8 runs (2 to 8 atoms): 6 to 66 s each on 8 vCPUs (AMD EPYC).", "a search for forms and paths with the learned potential PET-OMat-S 1.0, which only proposes structures (119 atoms): 1,350 s on 8 vCPUs (AMD EPYC).", "a stretch of the search for the lowest path, which is many r²SCAN relaxations and elastic bands, in our DFT code (119 atoms): 292 s on one H100.", "a search for single sites' forms with the learned potential PET-OMat-S 1.0, which only proposes structures, 2 runs (119 to 120 atoms): 65 to 320 s each on 4 vCPUs (AMD EPYC, Intel Xeon).", "r²SCAN relaxations of one site, in our DFT code, 2 runs (119 to 120 atoms): 164 to 167 s each on 8 vCPUs (AMD EPYC, AMD EPYC 9755)."]}